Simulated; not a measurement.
{"formula": "EuRu2GeAs", "space_group": "I4mm", "property": "optical response and colour of a metal", "method": {"name": "r²SCAN", "program": "dft", "known_error": "In our tests on 21 metals, its reflectance near 633 nm missed the measured one by 4 percentage points in the median, but by 19 to 28 in copper, TiN and AuAl₂, and in an earlier test by 38 in VN."}, "notes": ["The spectrum is that of independent particles, without local fields or spin–orbit coupling. The free electrons' damping isn't calculated, but taken as 0.1 eV. The transitions between bands are smeared by 0.1 eV, and their lifetimes, which would smooth peaks and dips, are left out.", "A reflectance is a flat surface's at normal incidence, and the colour is that of its mirror reflection in daylight. They and ε are means over polarisations. The film is free-standing and has that mean ε, and the sunlight is AM1.5G. The sphere is far smaller than the wavelength, and a value for a range is a mean over photon energy.", "These are the figures of the magnetic order that is given, and can change much with that order. The plasma energy and colour can be far off if the moments are false. r²SCAN misplaces the f levels of Eu, so the transitions from or to them are unreliable.", "The lowest plasmon is taken as the first energy at which ε₁ rises through zero with an ε₂ under 2, or under 5 if that zero is sharp. The strongest peak of energy loss can lie far higher. Over 8 eV ε₁ often grazes zero, so the plasmon can be many eV wide, and another zero could have counted. Its energy hasn't been tested against measurement.", "The remaining notes are on the crystal's structure and ground state.", "r²SCAN puts Eu's filled 4f levels too high, which narrows the gap of a compound of divalent Eu or closes it, and its volume can be 5% too small. It also binds trivalent Eu too weakly, by about 0.6 eV for each Eu atom beyond its usual error, in our test against measurement.", "r²SCAN can choose the wrong magnetic order in a metal."], "caution": "The crystal's structure or ground state is in some doubt; see the notes after the results.", "structure": {"cell": {"a": 4.231, "c": 10.294}, "sites": [["Eu", "2a", 0, 0, 0], ["Ru", "4b", 0, 0.5, 0.2479], ["Ge", "2a", 0, 0, 0.364], ["As", "2a", 0, 0, 0.6343]], "relaxed_in": "r²SCAN", "starting_structure": "a calculated one from the Open Quantum Materials Database"}, "values": {"unscreened_plasma_energy_of_free_electrons_eV": 3.53, "least_unscreened_plasma_energy_over_polarisations_eV": 3.11, "polarisation_of_plasmon_and_onset": "along c", "lowest_plasmon_eV": 13.94, "interband_onset_eV": null, "reflectance_percent": {"450 nm": 42, "550 nm": 43, "633 nm": 44, "650 nm": 43}, "permittivity_at_633_nm": {"ε1": 6.1, "ε2": 15}, "interband_ε2": {"0.5 eV": 46, "0.75 eV": 26, "1 eV": 15, "1.25 eV": 14, "1.5 eV": 14, "2 eV": 15, "3 eV": 11, "5 eV": 8.1}, "colour_CIELAB": {"L*": 72, "a*": 0, "b*": 1, "C*": 1}, "sunlight_absorbed_by_an_opaque_piece_percent": 52, "daylight_through_a_10_nm_film_percent": 31, "width_of_hyperbolic_range_eV": 0.0, "absorption_of_a_small_sphere_in_water_um2_per_um3": {"400 to 700 nm": 16, "700 to 1350 nm": 7.9}, "mean_interband_ε2_from_800_to_2500_nm": 21}, "ground_state": {"method": "r²SCAN", "program": "dft", "energy_above_hull_meV_per_atom": 0, "magnetic_order": "ferromagnetic", "kind_of_order_is_decided_in_this_method": false}, "notes_on_the_results": {"notes": ["The free electrons' plasma energy is 3.53 eV (3.1 across c and 4.2 along c). The plasmon is given for light polarised along c, where the crystal conducts best. That polarisation's ε₁ first rises through zero at 1.52 eV, but with an ε₂ of 9.2 that is too damped to count as a plasmon. The lowest zero that is sharp, or has little loss, is the plasmon at 13.94 eV.", "For light polarised along c, the ε₂ of the transitions between bands is already over 1 at 0.3 eV, the lowest energy that is looked at, so no onset is given. A clear window, in which it stays under 1 just above the plasmon, is looked for only where the plasmon lies under 5 eV.", "At 633 nm, depending on the polarisation, it reflects 46% across c and 39% along c, a contrast of 6 points by the unrounded values.", "Between 0.5 and 5 eV, a small sphere of it in water absorbs with its most prominent peak at 3.97 eV, where its cross-section for each volume is 36 μm² per μm³ and ε is 0.29 + 8.4i for the polarisation that absorbs most. By 5 eV that cross-section has risen further, to 49. The sphere's plasmon needs ε₁ near −3.5 and a small ε₂.", "From 6.97 eV to 8 eV, the highest that is looked at, ε₁ is negative for one polarisation and positive for another, and that is the widest of several such stretches. But to count as hyperbolic it has to be larger in size than ε₂ in both, and no such range is 0.05 eV wide. Within that stretch it comes nearest at 7.80 eV, where ε is 0.81 + 6.3i across c and −1.8 + 7.4i along c.", "The remaining notes are on the crystal's structure and ground state.", "The magnetic order is undecided, since the lowest states are too close to rank with confidence."]}, "run_times": {"this_property": ["r²SCAN single point with independent-particle optics (5 atoms, 12×12×12 k-mesh, 94 bands, k·p interpolation between the k-points, spin-polarised): 1.7 min on 4 vCPUs (AMD EPYC)."]}}